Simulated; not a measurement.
{"formula": "Pt5Zn4Ga", "space_group": "P4/mmm", "property": "plasma frequency and Fermi velocity", "method": {"name": "r²SCAN", "program": "The DFT code and BoltzTraP2 26.3.1", "known_error": "In our tests on 28 metals, its plasma frequencies missed the measured ones by 13% in the median and were mostly too high, most of all in the magnets Fe and FeSn, at 1.7 and 2.6 times the measured."}, "notes": ["BoltzTraP2 interpolated the bands from 162 irreducible k-points. The sums over the Fermi surface are at 300 K, without spin–orbit coupling. The plasma frequency is Drude's, unscreened. All electrons are taken to have one mean free path λ, which isn't calculated. Correlations that make electrons heavier are left out."], "structure": {"cell": {"a": 2.844, "c": 17.642}, "sites": [["Pt", "1a", 0, 0, 0], ["Pt", "2g", 0, 0, 0.1986], ["Pt", "2g", 0, 0, 0.4017], ["Zn", "2h", 0.5, 0.5, 0.099], ["Zn", "2h", 0.5, 0.5, 0.2968], ["Ga", "1d", 0.5, 0.5, 0.5]], "relaxed_in": "r²SCAN", "starting_structure": "a calculated one from the Alexandria database"}, "values": {"plasma_frequency_eV": 7.09, "rms_fermi_velocity_1e5_m_per_s": 11.4, "resistivity_times_mean_free_path_1e-16_ohm_m2": 11.9, "lowest_plasma_frequency_eV": 6.43, "highest_plasma_frequency_eV": 8.25, "resistivity_times_mean_free_path_along_best_axis_1e-16_ohm_m2": 9.35, "resistivity_times_mean_free_path_along_worst_axis_1e-16_ohm_m2": 13.7}, "ground_state": {"method": "r²SCAN", "program": "dft", "energy_above_hull_meV_per_atom": 27, "magnetic_order": "none"}, "notes_on_the_results": {"notes": ["The plasma frequency is 6.43 eV in the ab plane and 8.25 along c, with a root mean square of 7.09. On their own k-mesh, these sums have 0.21 states per eV and atom at the Fermi level.", "The resistivity times λ is 13.7 × 10⁻¹⁶ Ω m² in the ab plane and 9.35 along c, with a harmonic mean of 11.9."]}, "run_times": {"this_property": ["r²SCAN single point with band energies (10 atoms, 392 k-points, bands at 70 k-points): 18 s on 4 vCPUs (AMD EPYC).", "r²SCAN single point with band energies, 2 runs (10 atoms, 392 k-points): 9 s (bands at 162 k-points) and 15 s (bands at 320 k-points) on 16 vCPUs (AMD EPYC).", "BoltzTraP2, band interpolation and Boltzmann transport, 2 runs (10 atoms, 12 bands): 20 s (162 irreducible k-points) and 22 s (70 irreducible k-points) on 4 vCPUs (AMD EPYC).", "Together these used 10 vCPU-minutes."]}}